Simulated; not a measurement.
{"formula": "Sr2PrSbO6", "space_group": "P2_1/c", "property": "orbital make-up of the electronic states", "method": {"name": "r²SCAN, with Löwdin's projections of the states", "program": "our DFT code", "known_error": "In our tests on 61 crystals, our DFT code and VASP agreed within 0.05 eV on a centre and 1 point on a share nine times in ten, but another choice of orbitals often changes a share by 10 to 60% of itself, and typically moves a centre by 0.1 eV, or by 0.3 for an early metal's d and 0.7 for a metal's p."}, "notes": ["Our DFT code projects the states on free atoms' orbitals, made orthogonal by Löwdin's method, and our own script averages over energy, so counts and shares are approximate.", "A shell's centre is the mean energy of the middle 80% of its filled states, over all its element's atoms, and its marks are the means around their 10% and 90% points. Its count includes its share of the bonds, so a formally empty shell has one too.", "What a shell has below the lowest energy that is counted, as in the 2s bands of N, O and F, is left out, so its count can be short.", "Energies are from the valence-band top, and states are counted down to −12 eV, or −17 for Sb 5s. A shell may have gaps between its marks, so its centre is a mean and needn't be a level. Weight in a distant band can pull a mark far out, and the centre too.", "The shares of the highest filled and the lowest empty state are means over any states that are degenerate with them. Those within 0.3 eV can differ, since a flatter band nearby can outweigh that state.", "The rest of the states lies in shells that aren't named, such as most elements' outer s, or in no orbital, as between the atoms. Most metals' empty p shells aren't projected on, so their neighbours' counts and shares take in part of that weight.", "The empty d shell of Sr is projected on for the shares, and not for the counts.", "The d shells of Sr and Pr are wide enough to take in part of the neighbours' states, so their weight in the filled states can be too high.", "These states are calculated without spin–orbit coupling, which would split Sb 5p.", "The remaining notes are on the crystal's structure and ground state.", "Pr is calculated as trivalent, with its 4f electrons held in the core, so their moment and levels are left out. Its PAW file is pslibrary's, regenerated with an added f projector that was set by agreement with VASP.", "Pr's filled 4f level can really lie above the anions' bands, and narrow the gap greatly.", "The gap in r²SCAN is usually too narrow, unless a real 4f level lies inside it.", "The ground state's values with spin–orbit coupling are our DFT code's without it, plus the changes that VASP finds in r²SCAN, since our DFT code can't add it with our PAW files that hold 4f electrons in the core."], "caution": "The crystal's structure or ground state is in some doubt; see the notes after the results.", "values": {"filled_shells": {"Pr 5d": {"electrons_per_atom": 1.3, "centre_eV": -2.13, "lower_mark_eV": -4.3, "upper_mark_eV": -0.9}, "Sb 5s": {"electrons_per_atom": 0.7, "centre_eV": -6.93, "lower_mark_eV": -10.4, "upper_mark_eV": -6.7}, "Sb 5p": {"electrons_per_atom": 1.1, "centre_eV": -3.75, "lower_mark_eV": -4.1, "upper_mark_eV": -3.2}, "O 2p": {"electrons_per_atom": 5.1, "centre_eV": -1.47, "lower_mark_eV": -3.9, "upper_mark_eV": -0.3}}, "shares_within_0.3_eV_of_the_valence_band_top_percent": {"O 2p": 95, "Sr 4d": 2, "Pr 5d": 1, "the rest": 2}, "shares_within_0.3_eV_of_the_conduction_band_bottom_percent": {"Pr 5d": 30, "Sb 5s": 28, "O 2p": 18, "Sr 4d": 7, "the rest": 16}, "shares_of_the_highest_filled_state_percent": {"O 2p": 96, "Sr 4d": 1, "the rest": 2}, "shares_of_the_lowest_empty_state_percent": {"Pr 5d": 35, "Sb 5s": 31, "O 2p": 16, "Sr 4d": 8, "the rest": 9}}, "structure": {"cell": {"a": 5.898, "b": 6.03, "c": 10.241, "beta": 124.74}, "sites": [["Sr", "4e", 0.2617, 0.0432, 0.7498], ["Pr", "2a", 0, 0, 0], ["Sb", "2d", 0.5, 0, 0.5], ["O", "4e", 0.1801, 0.0342, 0.2731], ["O", "4e", 0.2746, 0.6869, 0.0462], ["O", "4e", 0.3721, 0.2283, 0.0536]], "relaxed_in": "r²SCAN", "starting_structure": "a calculated one from the Open Quantum Materials Database"}, "ground_state": {"method": "r²SCAN", "program": "our DFT code", "energy_above_hull_meV_per_atom": 0, "magnetic_order_without_4f_moments": "none"}, "notes_on_the_results": {"notes": ["The remaining notes are on the crystal's structure and ground state.", "Learned potentials relaxed some other structures of this formula and put them higher, and DFT didn't calculate them, so one may still be lower."]}, "run_times": {"this_property": ["Our DFT code, r²SCAN single point with density of states, 2 runs (20 atoms, 60 k-points, 630-point k-mesh for the density of states): 39 to 49 s each on 16 vCPUs (AMD EPYC).", "Of these, the runs added for the analysis of the shells (methods run: r²SCAN) used 13 vCPU-minutes.", "Of these, the runs added for the analysis of the band edges (methods run: r²SCAN) used 10 vCPU-minutes.", "A calculation may also rest on runs that weren't added for it."]}}